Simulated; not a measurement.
{"formula": "Sr4Ti3O10", "space_group": "I4/mmm", "property": "band gap", "method": {"name": "HSE06, without phonons or spin–orbit coupling, but for the values that name the coupling", "program": "dft", "known_error": "In our tests on 25 oxides of early transition metals to which it gave 2 to 4 eV, HSE06 missed the measured gap, mostly an edge of absorption, by 0.4 eV on average, and was usually too wide."}, "notes": ["Coordinates of k are in the reciprocal axes of the conventional cell."], "structure": {"cell": {"a": 3.905, "c": 28.146}, "sites": [["Sr", "4e", 0, 0, 0.2976], ["Sr", "4e", 0, 0, 0.4315], ["Ti", "2a", 0, 0, 0], ["Ti", "4e", 0, 0, 0.1401], ["O", "4c", 0, 0.5, 0], ["O", "4e", 0, 0, 0.0694], ["O", "4e", 0, 0, 0.2093], ["O", "8g", 0, 0.5, 0.1389]], "relaxed_in": "r²SCAN", "starting_structure": "a calculated one from the Materials Project"}, "values": {"band_gap_eV": 3.36, "gap_type": "indirect", "valence_top_at": "zone-boundary point k = (0.5, 0.5, 0)", "conduction_bottom_at": "Γ", "least_direct_gap_eV": 3.71, "least_direct_gap_at": "Γ", "band_gap_with_spin_orbit_eV": 3.36}, "measured": ["Measured on Sr4Ti3O10 (I4/mmm): band gap 3.39 eV (film, 49.3 nm, in the basal plane, ellipsometry and reflectivity)."], "ground_state": {"method": "r²SCAN", "program": "dft", "energy_above_hull_meV_per_atom": 0, "band_gap_eV": 2.26, "magnetic_order": "none"}, "notes_on_the_results": {"notes": ["Spin–orbit coupling doesn't change the gap in r²SCAN on this structure, and so is taken not to change HSE06's."]}, "run_times": {"this_property": ["HSE06 single point with band energies (17 atoms, 49 k-points, bands at 1 k-point): 67 s on 16 vCPUs (Intel Xeon).", "r²SCAN+SOC single point with band energies (17 atoms, 49 k-points, with a search for the band edges): 5.1 min on 16 vCPUs (Intel Xeon).", "Together these used 1.7 vCPU-hours.", "Of these, the runs added for a study of the band edges with spin–orbit coupling used 82 vCPU-minutes."]}}